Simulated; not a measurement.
{"formula": "BaGa2SnS6", "space_group": "C2/c", "property": "band gap under pressure", "method": {"name": "r²SCAN+rVV10, from cells of slightly less and more volume with the shape and atoms relaxed, at 0 K", "program": "dft", "known_error": "In our tests of r²SCAN on nine mostly stiff crystals without moments, the gap's dE/d ln V was on average 1.0 eV from the measured one and its dE/dP 7 meV per GPa, though a soft crystal's error per GPa can be many times that."}, "notes": ["The slopes leave out spin–orbit coupling, which can change them."], "caution": "Some of these results are doubtful; see the notes after them.", "values": {"gap_slope_with_pressure_meV_per_GPa": -0.3, "gap_slope_with_log_volume_eV": 0.02, "least_direct_gap_slope_with_log_volume_eV": 0.02, "hydrostatic_bulk_modulus_GPa": 52.8}, "structure": {"cell": {"a": 12.714, "b": 11.274, "c": 6.95, "beta": 107.73}, "sites": [["Ba", "4e", 0, 0.1775, 0.25], ["Ga", "8f", 0.2091, 0.0909, 0.7772], ["Sn", "4e", 0, 0.6055, 0.25], ["S", "8f", 0.1026, 0.4168, 0.1331], ["S", "8f", 0.1329, 0.0349, 0.0127], ["S", "8f", 0.1504, 0.2784, 0.6696]], "relaxed_in": "r²SCAN+rVV10", "starting_structure": "a calculated one from the Alexandria database"}, "ground_state": {"method": "r²SCAN+rVV10", "program": "dft", "energy_above_hull_meV_per_atom": 81, "band_gap_eV": 0.76, "band_gap_with_spin_orbit_eV": 0.73, "magnetic_order": "none"}, "notes_on_the_results": {"notes": ["With 2% less and more volume (steps of 0.02 in ln V), and the shape and atoms relaxed, the pressure changes by +1.10 and −1.01 GPa, which is a bulk modulus of 52.8 GPa. Each 1% of volume changes a by 0.36%, b by 0.35% and c by 0.31%, and the angles too.", "The r²SCAN+rVV10 gap changes by −2 meV when squeezed and by −1 meV when stretched, so dE/d ln V is 0.02 eV and dE/dP is −0.3 meV per GPa. The two sides differ, so that slope is rough.", "The gap stays direct, so the least direct gap has nearly the same slope.", "A slope of under 1 eV in the volume is within the method's error, so even its sign is unsure.", "The remaining notes are on the crystal's structure and ground state.", "The crystal's relaxation moved far from the starting structure.", "At its size, the gap in r²SCAN+rVV10 is typically 20 to 40% too narrow, by our tests, and can be under half the real one."]}, "run_times": {"this_property": ["r²SCAN+rVV10 relaxation in a fixed cell, 7 runs (20 atoms, 90 k-points): from 23 s (4 steps) to 55 s (6 steps) on 16 vCPUs (Intel Xeon), summing to 3.9 min.", "r²SCAN+rVV10 single point with band energies, 3 runs (20 atoms, 48 k-points, bands at 50 k-points): 13 to 28 s each on 16 vCPUs (Intel Xeon), summing to 59 s.", "Together these used 78 vCPU-minutes."]}}